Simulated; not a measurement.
{"formula": "InAlCr2O6", "space_group": "R3", "property": "magnetic ordering temperature, exchange couplings and magnons", "method": {"name": "r²SCAN+U (U = 1 eV on Cr) fit to collinear orders' energies, with a classical Monte Carlo", "program": "The DFT code and UppASD 6.0.2", "known_error": "On oxides and fluorides with a U it was mostly too low, and came within a quarter of the measured ordering temperature for 7 of 9 in our first test but only 1 of 11 in a second, where it gave 0.1 to 2 times the measured one, and it was far too high for a ferromagnetic iodide."}, "notes": ["The couplings are from the energies of collinear orders, with the relaxed crystal held. 14 runs were made, in cells of up to 20 atoms. The k-meshes have 49 to 98 points.", "The magnons are from linear spin-wave theory without anisotropy.", "The Curie–Weiss temperature is much rougher than an ordering temperature, and can have the wrong sign where couplings compete.", "A coupling's neighbours are the number of such pairs that an atom of its first site has, on average.", "With the same couplings, quantum spins S would have mean-field and Curie–Weiss temperatures (S + 1)/S times as large as these classical ones.", "With a U the couplings and magnons may still be too strong. Classical spins order too low, which can hide that in the temperature.", "An element's sites are numbered as they come in the structure.", "The remaining notes are on the crystal's structure and ground state.", "In our tests on oxides, the gap in r²SCAN with a U missed measured ones by 0.5 eV on average, and was about as often too wide as too narrow.", "r²SCAN+U can choose the wrong magnetic order, or give one to a crystal that really has none."], "values": {"curie_temperature_K": 47, "mean_field_temperature_K": 67, "curie_weiss_temperature_K": 67, "model_keeps_the_order": true, "magnon_bandwidth_meV": 24, "spin_wave_stiffness_meV_Å2": 25, "exchange_stiffness_pJ_per_m": 0.58, "mean_spins_with_what_they_induce_μB": {"Cr1": 3.0, "Cr2": 3.0}, "chief_couplings": [{"pair": "Cr1–Cr2", "distance_Å": 3.66, "neighbours": 3, "J_meV": 3.63}, {"pair": "Cr1–Cr2", "distance_Å": 3.76, "neighbours": 3, "J_meV": 2.32}, {"pair": "Cr1–Cr1", "distance_Å": 5.41, "neighbours": 6, "J_meV": -0.22}]}, "structure": {"cell": {"a": 5.071, "c": 13.647}, "sites": [["In", "3a", 0, 0, 0], ["Al", "3a", 0, 0, 0.4881], ["Cr", "3a", 0, 0, 0.2864], ["Cr", "3a", 0, 0, 0.7921], ["O", "9b", 0.0179, 0.3449, 0.5491], ["O", "9b", 0.0269, 0.7285, 0.3906]], "relaxed_in": "r²SCAN+U (U = 1 eV on Cr)", "starting_structure": "a calculated one from the Alexandria database"}, "ground_state": {"method": "r²SCAN+U", "program": "dft", "energy_above_hull_meV_per_atom": 54, "magnetic_order": "ferromagnetic"}, "notes_on_the_results": {"notes": ["They are fitted to E = −Σ J e·e over pairs of unit vectors, so a positive J favours parallel spins. There are 7 couplings, out to 6.3 Å, which take in those of longer bonds. Of the couplings, 4 are too small to tell from none, and taken as none. The fit misses the energies by 0.09 meV per spin, where those energies span 18 meV per spin.", "All of one atom's couplings add up to: Cr1 +16.5, Cr2 +17.8 meV.", "In the model this order is stable against every small turn, so no spiral, canting or other order lies lower."]}, "run_times": {"this_property": ["r²SCAN+U single point, 7 runs (spin-polarised): from 8 s (10 atoms, 98 k-points) to 15 s (20 atoms, 49 k-points) on 4 vCPUs (AMD EPYC), summing to 83 s.", "r²SCAN+U single point, 7 runs (20 atoms, spin-polarised): from 9 s to 15 s (both of those: 54 k-points) on 16 vCPUs (AMD EPYC), summing to 84 s.", "UppASD, classical Heisenberg Monte Carlo temperature scan with the model's ground state and spin waves (2 spins and 9 couplings per cell, supercells of some thousands of spins): 15 s on 16 vCPUs (Intel Xeon).", "Together these used 32 vCPU-minutes."]}}